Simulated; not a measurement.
{"formula": "Rb3CuPd2F9", "space_group": "C2/m", "property": "relaxed structure and formation energy", "method": {"name": "r²SCAN", "program": "dft", "known_error": "On oxides and halides in our tests, it missed measured formation enthalpies by 0.07 eV per atom and volumes by 1% on average. Its competing phases and elements may have used any of our builds. Put on one zero, their energies agreed within 0.13 meV per atom in nine of ten, but about one magnetic run in fifty ended in another state."}, "notes": ["A learned potential took the relaxation's first steps, and DFT finished it. No distortion of lower symmetry was looked for, except any that an order of spins or orbitals brings, so the crystal may be unstable against one.", "The hull is built from a list of measured and predicted phases of these elements, in the same method. Most of those were relaxed by a learned potential and then loosely by DFT, which in a few left the potential's cell as it was.", "In our tests the cohesive energies of 22 transition metals missed by 0.4 eV per atom on average, and a compound carries its elements' errors in proportion.", "A label such as Rb1 counts that element's sites, in the structure's order.", "The formation energy is relative to bcc Rb, fcc Cu, fcc Pd (ferromagnetic in r²SCAN, unlike the real metal; the moments lower that metal by about 10 meV per Pd atom) and F₂ molecules.", "Our list of phases has no other structure of this formula, so none was compared.", "Its gap is called direct or indirect in the zone of the magnetic cell, which is twice as large as the crystal's primitive cell and folds its bands.", "r²SCAN can choose the wrong magnetic order, or give one to a crystal that really has none."], "caution": "Some of these results are doubtful; see the notes after them.", "structure": {"cell": {"a": 10.523, "b": 5.896, "c": 7.344, "beta": 92.24}, "sites": [["Rb", "2a", 0, 0, 0], ["Rb", "4i", 0.3313, 0, 0.667], ["Cu", "2c", 0, 0, 0.5], ["Pd", "4i", 0.3367, 0, 0.1748], ["F", "2b", 0, 0.5, 0], ["F", "4e", 0.25, 0.25, 0], ["F", "4i", 0.1732, 0, 0.3354], ["F", "8j", 0.0748, 0.2329, 0.6553]], "relaxed_in": "r²SCAN", "before_relaxation": {"source": "a calculated one from the Alexandria database", "space_group": "P-3m1", "cell": {"a": 6.037, "c": 7.396}, "sites": [["Rb", "1a", 0, 0, 0], ["Rb", "2d", "1/3", "2/3", 0.3366], ["Cu", "1b", 0, 0, 0.5], ["Pd", "2d", "1/3", "2/3", 0.8279], ["F", "3e", 0.5, 0, 0], ["F", "6i", 0.1615, 0.8385, 0.6606]]}}, "values": {"formation_energy_eV_per_atom": -2.21, "energy_above_hull_meV_per_atom": 12, "cohesive_energy_eV_per_atom": 3.69, "band_gap_eV": 0.97, "gap_is_direct": false, "least_direct_gap_eV": 0.99, "density_g_per_cm3": 5.13, "volume_Å3_per_atom": 15.18, "magnetic_order": "antiferromagnetic", "kind_of_order_is_decided_in_this_method": true, "net_moment_μB_per_formula_unit": 0.0, "dimensions_of_bonding": 3, "is_polar": false, "nearest_neighbours_Å": {"Cu–F": 1.93, "Pd–F": 2.12, "Rb–F": 2.9}, "neighbours": {"Rb1 and Rb2": "12 F at 2.90 to 3.04 Å [RbF₁₂ cuboctahedron]", "Cu": "6 F (4 at 1.93 and 2 at 2.23 Å) [CuF₆ octahedron, uneven bonds]", "Pd": "6 F at 2.12 to 2.19 Å [PdF₆ octahedron]", "F1 and F2": "2 Pd at 2.14 to 2.18 Å (180° apart) and 4 Rb at 2.95 to 3.02 Å", "F3": "1 Pd at 2.12 Å, 1 Cu at 2.23 Å (Pd–F–Cu 179°) and 4 Rb (1 at 2.90, 2 at 2.95 and 1 at 3.01 Å)", "F4": "1 Cu at 1.93 Å, 1 Pd at 2.19 Å (Cu–F–Pd 178°) and 4 Rb (2 at 3.01, 1 at 3.03 and 1 at 3.04 Å)"}, "shortest_distances_of_other_pairs_Å": {"Rb–Pd": 3.62, "Rb–Cu": 3.65}, "lowest_mixture_of_other_formulas": [{"formula": "RbPdF3", "space_group": "Pm-3m", "share_of_atoms": 0.667, "formation_energy_eV_per_atom": -2.143, "structure_is_from": "the Materials Project"}, {"formula": "RbCuF3", "space_group": "I4/mcm", "share_of_atoms": 0.333, "formation_energy_eV_per_atom": -2.38, "structure_is_from": "the Materials Project"}], "energy_above_that_mixture_meV_per_atom": 12}, "notes_on_the_results": {"notes": ["The crystal's relaxation began in space group P-3m1 with 15 atoms in the primitive cell, and didn't keep that symmetry.", "Through its 6 F, Cu shares corners with 6 Pd. Through its 6 F, Pd shares corners with 3 Cu and 3 Pd (Pd–F–Pd 180°). That count leaves out Rb.", "The pattern of the opposed spins is in doubt, since the order that was lowest in rougher runs seems to lack a change of structure by which the ground state gained.", "Without a U, the gap in r²SCAN of a compound with moments on an open d shell can be several times too narrow."]}, "run_times": {"relaxation_and_ground_state": ["The learned potential PET-MAD, first guess at the structure, which DFT may not use (15 atoms): 11 s on 4 vCPUs (Intel Xeon).", "r²SCAN single point (15 atoms, 4×4×4 k-mesh, spin-polarised): 41 s on 4 vCPUs (Intel Xeon).", "r²SCAN relaxation, 7 runs (spin-polarised): from 8 s (15 atoms, 240 k-points, 6 steps) to 72 s (30 atoms, 48 k-points, 5 steps) on 16 vCPUs, summing to 3.9 min.", "r²SCAN single point, 5 runs (15 atoms, light settings): from 10 s (100 k-points) to 30 s (100 k-points, spin-polarised) on 4 vCPUs (Intel Xeon), summing to 1.7 min.", "r²SCAN single point, 14 runs (spin-polarised): from 6 s (30 atoms, 50 k-points, light settings) to 43 s (30 atoms, 243 k-points) on 16 vCPUs, summing to 5.0 min.", "r²SCAN single point with band energies, 2 runs (30 atoms, 90 k-points, spin-polarised): 56 s (bands at 45 k-points) and 58 s (bands at 73 k-points) on 16 vCPUs (Intel Xeon).", "Together these used 3.0 vCPU-hours."]}}